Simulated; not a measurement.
{"material": "amorphous B₄₂C₄₁Si₁₀H₇ at 2.721 g/cm³", "nominal_atomic_percent": {"B": 42.0, "C": 41.0, "H": 7.0, "Si": 10.0}, "how_its_cells_were_made": "Learned potentials (NEPs) cooled 6 melts of about 104 atoms (starting temperature 3600 to 4000 K) at 8.1 to 32 K/ps, at the stated density. Of several coolings of each, the amorphous one of lowest energy was annealed by the learned potential PET-MAD. The amorphous ones were 6 from the NEP fitted to PBEsol. VASP, in r²SCAN+rVV10 without spin, then relaxed each glass's atoms at 0 K. Springs hindered gas molecules from forming while it was hot. The density is an input. So fast a quench leaves far more dangling bonds than a real film has, and the composition may really crystallise or unmix.", "cell": "Number 5 of 6. One cell's values scatter about the glass's.", "atoms_in_the_cell": {"B": 43, "C": 42, "H": 7, "Si": 10}, "structure": {"method": "A learned potential's quench, last relaxed in r²SCAN+rVV10 by our DFT code.", "cubic_cell_side_angstrom": 9.155, "positions_angstrom": {"B": [[1.41, 3.48, 6.98], [6.94, 8.68, 5.63], [4.91, 4.52, 8.43], [4.25, 1.05, 3.94], [8.14, 3.33, 5.78], [0.95, 7.05, 8.5], [2.27, 0.82, 3.76], [7.78, 1.58, 3.99], [3.91, 7.95, 8.46], [0.6, 0.39, 8.76], [0.93, 6.46, 6.34], [6.99, 0.87, 7.49], [8.01, 8.02, 7.94], [8.1, 5.31, 7.72], [0.9, 6.7, 2.02], [1.02, 5.01, 8.87], [7.8, 1.65, 1.42], [8.35, 8.27, 1.14], [6.87, 4.02, 0.62], [2.02, 7.91, 2.23], [4.55, 2.02, 7.74], [5.94, 0.18, 0.22], [7.26, 6.56, 2.52], [5.37, 2.57, 2.17], [5.45, 4.62, 3.79], [2.41, 6.57, 0.98], [2.74, 3.22, 0.2], [4.58, 0.61, 5.61], [6.73, 6.17, 0.2], [0.84, 5.95, 4.03], [5.89, 6.6, 7.05], [2.46, 8.12, 7.45], [6.0, 4.32, 6.21], [3.15, 2.74, 5.73], [4.69, 5.02, 1.58], [3.3, 3.15, 2.83], [3.33, 6.13, 3.22], [4.68, 2.31, 5.06], [5.55, 2.45, 0.22], [1.42, 4.3, 2.12], [0.06, 3.1, 8.91], [3.87, 0.36, 1.63], [4.81, 7.41, 1.59]], "C": [[4.26, 5.68, 4.31], [3.92, 1.72, 6.43], [0.76, 4.47, 3.52], [7.19, 2.81, 4.68], [0.44, 5.86, 7.65], [7.51, 4.59, 6.41], [5.73, 5.08, 0.47], [9.12, 6.67, 5.09], [6.28, 7.27, 5.66], [7.23, 0.18, 1.09], [2.58, 7.03, 8.67], [2.47, 4.09, 6.06], [7.95, 0.01, 6.82], [0.02, 1.64, 0.25], [1.64, 0.35, 7.65], [1.15, 0.18, 4.65], [7.06, 6.83, 8.06], [8.02, 4.05, 8.76], [0.01, 8.14, 9.01], [7.01, 5.24, 3.37], [4.23, 3.07, 8.83], [2.36, 0.25, 2.22], [2.28, 3.08, 1.68], [3.75, 6.3, 1.75], [7.39, 0.14, 4.27], [5.86, 1.33, 8.27], [0.37, 2.67, 6.11], [1.21, 5.46, 1.16], [1.52, 3.56, 8.49], [4.58, 8.62, 0.55], [8.72, 7.46, 2.38], [5.79, 3.38, 4.97], [3.01, 2.28, 4.14], [1.99, 6.83, 3.46], [8.69, 2.01, 2.77], [5.02, 5.23, 7.06], [4.0, 8.78, 4.57], [2.39, 7.04, 6.27], [5.95, 7.45, 2.59], [6.64, 2.71, 1.31], [4.61, 3.85, 2.56], [4.9, 1.14, 2.56]], "H": [[4.75, 7.32, 7.82], [7.4, 3.31, 8.19], [5.7, 0.34, 6.02], [2.32, 1.19, 7.66], [2.88, 6.09, 8.2], [3.67, 8.73, 7.49], [7.54, 6.24, 1.15]], "Si": [[5.12, 7.3, 4.29], [8.91, 8.25, 4.04], [6.37, 0.04, 2.74], [3.54, 5.54, 6.0], [7.48, 5.92, 5.1], [2.38, 8.0, 4.82], [0.48, 0.83, 6.27], [1.1, 1.65, 1.8], [8.17, 3.78, 3.32], [1.41, 3.4, 4.77]]}}, "density": {"method": "It's an input.", "g_per_cm3": 2.72}, "pressure": {"method": "The static pressure at that density, in r²SCAN+rVV10 by our DFT code.", "known_error": "It was within 1.5 GPa of VASP's in 19 films. It depends on the quench, and isn't a prediction of a deposited film's stress.", "caution": "Some of these results are doubtful; see the notes after them.", "gpa": 15.2, "notes_on_the_results": {"caution": ["At this density the quenched network is strongly compressed, so the values below aren't those of a film that is free of stress."]}}, "thermal_conductivity": {"method": "Calculated by the harmonic theory of Allen and Feldman, in r²SCAN+rVV10 without spin, by our plane-wave PAW DFT code. That relaxed the cell's atoms again at its volume, to 0.003 eV/Å, and found its force constants by perturbation theory, at 500 eV and the k-point (¼, ¼, ¼). They were interpolated to 4×4×4 wavevectors. The long-ranged forces of the Born charges are left out in this cell, where the filled and empty levels at that k-point, which may be a defect's, lie within 0.5 eV, and the levels there are smeared by 0.05 eV. A mode's diffusivity sums its couplings to the others by the heat flux, and we gave that sum's delta function a Gaussian's standard deviation of 2.4 meV, which is four spacings of the lower half of the modes. The modes have Bose–Einstein statistics, and the structure is frozen at every temperature. Anharmonicity, the long free paths of sound waves, any electrons' heat and a film's interfaces are left out.", "known_error": "It failed its check, and can read far too low. For 17 films of silicon nitride, silicon and carbon at room temperature, it gave a median 0.7 of the measured value, and 0.4 to 1.0 for eight in ten. It told them apart no better than one constant does. Hydrogenated silicon came out at a third of the measured value, and a bulk diamond-like carbon at under a tenth. Three carbon films read 0.8 to 1.5 at room temperature, and 0.4 to 0.9 at 100 K.", "cautions": ["Some of these results are doubtful; see the notes after them."], "at_300_k_w_per_m_k": 1.71, "along_x_y_and_z_at_300_k_w_per_m_k": [1.74, 1.71, 1.66], "by_temperature_w_per_m_k": {"100 K": 0.484, "150 K": 0.866, "200 K": 1.21, "250 K": 1.49, "300 K": 1.71, "400 K": 2.01, "500 K": 2.2, "600 K": 2.33}, "notes_on_the_results": {"cautions": ["In this cell, halving or doubling the Gaussian changes the value at 300 K by 11%.", "In this cell, halving or doubling the Gaussian changes the value at 100 K by 32%."]}}, "run_times": ["r²SCAN+rVV10 relaxation, perturbation theory and Allen–Feldman sums in our DFT code (102 atoms): 285 s on 16 vCPUs (AMD EPYC)."]}